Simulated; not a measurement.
{"formula": "Ni2Rh3Ir", "space_group": "P4/mmm", "property": "magnetocrystalline anisotropy and orbital moments", "method": {"name": "r²SCAN with spin–orbit coupling, in the projected form, by second variation, summed by tetrahedra", "program": "dft", "known_error": "On 20 ferromagnetic metals in our tests, given their measured structures and orders, it had the measured easy direction for 16 and the anisotropy constant within a factor of two for 10, but another order can reverse its sign. r²SCAN has no unique form for spins that can tilt. On 60 random magnets with small cells, in the DFT code but with smearing, older PAW data and coarser k-meshes, the spin–orbit part in its multicollinear form, which we trust less, differed from the projected form's by a median of 21%, and had the other sign for 6. In the projected form, second variation came within 10% of self-consistent runs for 56 of the 58 of those that had both."}, "notes": ["With so heavy an element, second variation can be a third off a self-consistent result.", "The anisotropy is for 0 K, and includes the dipolar energy. We haven't tested the orbital moments against measurements.", "An element's sites are numbered as they come in the structure.", "The remaining notes are on the crystal's structure and ground state.", "The magnetic orders were compared without spin–orbit coupling, which is strong on Rh, and can change which is lowest.", "r²SCAN can give a metal moments that are too large, or that the real one lacks, and can choose the wrong order."], "caution": "The crystal's structure or ground state is in some doubt; see the notes after the results.", "values": {"anisotropy_constant_MJ_per_m3": 0.76, "anisotropy_energy_meV_per_magnetic_atom": 0.12, "easy_axis": "c", "direction_is_clear_of_the_k_point_error": true, "orbital_moments_μB": {"spins along c": {"Ni": 0.07, "Rh1": 0.075, "Rh2": 0.022}, "spins along a": {"Ni": 0.052, "Rh1": 0.081, "Rh2": 0.023}}}, "structure": {"cell": {"a": 2.669, "c": 10.897}, "sites": [["Ni", "2g", 0, 0, 0.1609], ["Rh", "1c", 0.5, 0.5, 0], ["Rh", "2h", 0.5, 0.5, 0.3262], ["Ir", "1b", 0, 0, 0.5]], "relaxed_in": "r²SCAN", "starting_structure": "a calculated one from the Alexandria database"}, "ground_state": {"method": "r²SCAN", "program": "dft", "energy_above_hull_meV_per_atom": 41, "magnetic_order": "antiferromagnetic", "kind_of_order_is_decided_in_this_method": false}, "notes_on_the_results": {"notes": ["In the calculated order, spins are parallel out to 7.03 Å, and opposed in all of the Ni–Ni pairs at 7.39 Å and in none at 7.55 Å. That leaves out the Rh atoms with smaller moments. The real crystal's pattern can be another.", "Spin–orbit coupling is added to the collinear state by second variation. In r²SCAN the spin moments within atomic spheres are Ni ±0.99, Rh1 ±0.93, Rh2 ±0.36 μB. The magnetic atoms are taken to be those of Ni and Rh1.", "The easy axis is c. Spins at right angles to it, along a, cost 0.123 meV per magnetic atom more, so K = 0.76 MJ/m³, to within about 0.09 from the k-points and how they are summed.", "In meV per magnetic atom, the energy along a less that along c is made of +0.160 from spin–orbit coupling in second variation with smearing, −0.014 from removing the smearing and −0.023 from the dipolar fields between the atoms (without a sample's shape). Half the change in each element's spin–orbit energy is Ni −0.086, Rh +0.303, Ir −0.035. That splits what two elements cause together equally between them, and would add up to the first part if second order were exact.", "Orbital moments are means over a site's atoms, projected on orthogonalised (Löwdin) atomic orbitals, in second variation, and positive where parallel to the atom's spin.", "The dipolar part is summed over the spin density of the run without spin–orbit coupling. It leaves out each atom's field on itself, taking an atom to be all the points that lie nearest to it.", "In its projected form, r²SCAN sees the spin density only along the direction that is being tested, so a tilt of the spins away from that direction has no exchange field.", "The finest k-mesh has 1,936 points. The directions' energies are summed on it by tetrahedra, which have no smearing but converge more slowly with the k-mesh. The density, the spin and orbital moments and the elements' shares have a Gaussian smearing of 0.1 eV. The PAW data and the cutoff, of 627 eV, are the defaults of the DFT code.", "The remaining notes are on the crystal's structure and ground state.", "The magnetic order is undecided, since the lowest states are too close to rank with confidence."]}, "run_times": {"this_property": ["r²SCAN single point (12 atoms, 242 k-points, spin-polarised): 18 s on 8 vCPUs (Intel Xeon).", "NumPy and SciPy, dipolar sum over the spin density: 4 s on 8 vCPUs (Intel Xeon).", "r²SCAN single point with force-theorem magnetic anisotropy, continued from the converged state, 2 runs (12 atoms, 242 k-points, spin-polarised): 62 s and 3.0 min (1,936-point k-mesh for the non-self-consistent bands) on 8 vCPUs (Intel Xeon).", "Together these used 35 vCPU-minutes."]}}